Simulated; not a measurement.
{"series": "Al(Me-amd)(CH3)* → Al(Me-amd)* + CH3* (Me-amd is N,N'-dimethylacetamidinate, C4H9N2), on the clean faces of conductors", "what_changes": "the face", "about": "These values are gathered from the members' own records, and the series may have further members that aren't given here. A pair of members is compared in the methods that have both. The methods disagree on it if two put it in opposite orders, each by more than any stated margin, and it's otherwise too close to tell if one is within that margin. Signs are counted likewise. A percentage is null where the mean size is within the margin. Agreement between methods doesn't show that they're right.", "quantities": [{"quantity": "the reaction's energy, in eV", "methods_and_checks": ["Plane-wave PAW DFT. rev-vdW-DF2 made the structures and vibrations, from starts that learned potentials proposed, and r²SCAN+rVV10, optB88-vdW and RPBE are single points on those structures. optB88-vdW is close kin to rev-vdW-DF2, so their agreement shows little, and RPBE has no dispersion, so it binds large fragments too weakly. A star marks what is adsorbed. Each fragment is alone in its cell on a clean face, where a film that grows is crowded and rough. Energies are electronic, with no zero-point energy unless they say so. Against 9 binding energies of H, O and small molecules on Ru, Rh and Ir, derived from measurements, the mean absolute error was 0.33 eV (29% of the mean size) in rev-vdW-DF2, 0.49 (43%) in r²SCAN+rVV10, 0.33 (29%) in optB88-vdW and 0.29 (25%) in RPBE. In rev-vdW-DF2, all of them were too strong. RPBE's error is mostly that of NH₃ and two alkanes, which it binds too weakly or not at all. In rev-vdW-DF2, 7 differences between them of over 0.2 eV (0.61 on average) were 25% off, and 100% had the right sign. So rev-vdW-DF2 missed our pass mark (0.2 eV and 25%, with differences under 50% off and 85% right in sign). Trends between faces are barely tested. No measured case had a halogen, a precursor or a large ligand, or was on Mo or a compound. In all 26 whole reactions that were checked against tabulated enthalpies (of metal halides, carbonyls and RuO₄), all four methods put the way from the gaseous precursor to the film too far uphill, by a mean 1.6 to 1.9 eV a molecule (47% to 57% of the mean size). Their spread doesn't show this error, and how it's shared among the steps is unknown."], "members": [{"member": "Al₃Sc(111)", "rev-vdW-DF2": 0.39, "r²SCAN+rVV10": 0.25, "optB88-vdW": 0.41, "RPBE": 0.34}, {"member": "Co(0001)", "rev-vdW-DF2": -0.1, "r²SCAN+rVV10": -0.08, "optB88-vdW": 0.03, "RPBE": -0.52}, {"member": "CoAl(110)", "rev-vdW-DF2": -0.29, "r²SCAN+rVV10": -0.4, "optB88-vdW": -0.15, "RPBE": -0.64}, {"member": "Cu(111)", "rev-vdW-DF2": 0.64, "r²SCAN+rVV10": 0.52, "optB88-vdW": 0.78, "RPBE": 0.48}, {"member": "IrAl(110)", "rev-vdW-DF2": -0.12, "r²SCAN+rVV10": -0.22, "optB88-vdW": 0.01, "RPBE": -0.51}, {"member": "Ni(111)", "rev-vdW-DF2": -0.01, "r²SCAN+rVV10": 0.05, "optB88-vdW": 0.07, "RPBE": -0.75}, {"member": "NiAl(100)", "rev-vdW-DF2": -0.03, "r²SCAN+rVV10": -0.02, "optB88-vdW": 0.03, "RPBE": 0.14}, {"member": "NiAl(110)", "rev-vdW-DF2": 0.59, "r²SCAN+rVV10": 0.4, "optB88-vdW": 0.74, "RPBE": 0.31}, {"member": "Ni₂Al₃(10-11)", "rev-vdW-DF2": 0.25, "r²SCAN+rVV10": 0.27, "optB88-vdW": 0.29, "RPBE": 0.46}, {"member": "Rh(111)", "rev-vdW-DF2": 0.37, "r²SCAN+rVV10": 0.42, "optB88-vdW": 0.44, "RPBE": -0.34}, {"member": "RhAl(110)", "rev-vdW-DF2": 0.07, "r²SCAN+rVV10": -0.09, "optB88-vdW": 0.23, "RPBE": -0.2}, {"member": "Ru(0001)", "rev-vdW-DF2": 0.06, "r²SCAN+rVV10": 0.02, "optB88-vdW": 0.24, "RPBE": 0.5}, {"member": "Ru(10-11)", "rev-vdW-DF2": -0.34, "optB88-vdW": -0.16, "RPBE": 0.1}, {"member": "Ru(10-15)", "rev-vdW-DF2": -0.48, "r²SCAN+rVV10": -0.5, "optB88-vdW": -0.39, "RPBE": -0.36}, {"member": "RuAl(100)", "rev-vdW-DF2": 0.36, "r²SCAN+rVV10": 0.57, "optB88-vdW": 0.35, "RPBE": 0.4}, {"member": "RuAl(110)", "rev-vdW-DF2": 0.0, "r²SCAN+rVV10": -0.07, "optB88-vdW": 0.13, "RPBE": -0.34}, {"member": "η₂-CuAl(001)", "rev-vdW-DF2": 0.72, "r²SCAN+rVV10": 0.93, "optB88-vdW": 0.71, "RPBE": 0.85}, {"member": "θ-CuAl₂(001)", "rev-vdW-DF2": 0.4, "r²SCAN+rVV10": 0.47, "optB88-vdW": 0.41, "RPBE": 0.48}, {"member": "θ-CuAl₂(101)", "rev-vdW-DF2": 0.19, "r²SCAN+rVV10": 0.04, "optB88-vdW": 0.28, "RPBE": 0.14}]}, {"quantity": "the barrier, as the rise from the reactants to the highest of them, the top and the products, in eV"}]}